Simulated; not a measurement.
{"formula": "La3NiAlS7", "space_group": "P6_3", "property": "band gap and magnetic moments under pressure", "method": {"name": "r²SCAN, from cells of slightly less and more volume with the shape and atoms relaxed, at 0 K", "program": "dft", "known_error": "In our tests of r²SCAN on nine mostly stiff crystals without moments, the gap's dE/d ln V was on average 1.0 eV from the measured one and its dE/dP 7 meV per GPa, though a soft crystal's error per GPa can be many times that, and those tests say nothing of a magnet's slopes."}, "notes": ["The remaining notes are on the crystal's structure and ground state.", "r²SCAN can choose the wrong magnetic order, or give one to a crystal that really has none."], "caution": "Some of these results are doubtful; see the notes after them.", "values": {"gap_slope_with_pressure_meV_per_GPa": -35.0, "gap_slope_with_log_volume_eV": 2.01, "least_direct_gap_slope_with_log_volume_eV": 0.99, "log_moment_slope_with_log_volume": 0.18, "hydrostatic_bulk_modulus_GPa": 57.4}, "structure": {"cell": {"a": 10.134, "c": 6.13}, "sites": [["La", "6c", 0.1439, 0.3736, 0], ["Ni", "2a", 0, 0, 0.3053], ["Al", "2b", "1/3", "2/3", 0.4229], ["S", "2b", "1/3", "2/3", 0.7846], ["S", "6c", 0.0875, 0.2227, 0.5644], ["S", "6c", 0.0999, 0.579, 0.2793]], "relaxed_in": "r²SCAN", "starting_structure": "a calculated one from the Materials Project"}, "ground_state": {"method": "r²SCAN", "program": "dft", "energy_above_hull_meV_per_atom": 0, "band_gap_eV": 1.68, "magnetic_order": "antiferromagnetic"}, "notes_on_the_results": {"notes": ["With 2% less and more volume (steps of 0.02 in ln V), and the shape and atoms relaxed, in the same magnetic order, the pressure changes by +1.18 and −1.11 GPa, which is a bulk modulus of 57.4 GPa. Each 1% of volume changes a by 0.19% and c by 0.62%.", "The r²SCAN gap changes by −43 meV when squeezed and by +38 meV when stretched, so dE/d ln V is 2.01 eV and dE/dP is −35.0 meV per GPa.", "The least direct gap changes by −21 meV when squeezed and by +19 meV when stretched, so its dE/d ln V is 0.99 eV and its dE/dP is −17.3 meV per GPa.", "The integral of the spin density's size, which is 0.16 μB per atom, changes by −0.39% when squeezed and by +0.33% when stretched, so d ln m/d ln V is 0.18.", "A slope of under 1 eV in the volume is within the method's error, so even its sign is unsure.", "The remaining notes are on the crystal's structure and ground state.", "Without a U, the gap in r²SCAN of a compound with moments on an open d shell can be several times too narrow."]}, "run_times": {"this_property": ["r²SCAN relaxation in a fixed cell, 7 runs (24 atoms, 96 k-points, spin-polarised): from 50 s (2 steps) to 1.9 min (5 steps) on 16 vCPUs (AMD EPYC), summing to 8.4 min.", "r²SCAN single point with band energies, 3 runs (24 atoms, 96 k-points, bands at 41 k-points, spin-polarised): 64 to 70 s each on 16 vCPUs (AMD EPYC), summing to 3.3 min.", "Together these used 3.1 vCPU-hours."]}}